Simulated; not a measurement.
{"formula": "CrSbSe4", "space_group": "C2/m", "property": "orbital make-up of the electronic states", "method": {"name": "r²SCAN+rVV10, with Löwdin's projections of the states", "program": "our DFT code", "known_error": "In our tests on 61 crystals, our DFT code and VASP agreed within 0.05 eV on a centre and 1 point on a share nine times in ten, but another choice of orbitals often changes a share by 10 to 60% of itself, and typically moves a centre by 0.1 eV, or by 0.3 for an early metal's d and 0.7 for a metal's p."}, "notes": ["Our DFT code projects the states on free atoms' orbitals, made orthogonal by Löwdin's method, and our own script averages over energy, so counts and shares are approximate.", "A shell's centre is the mean energy of the middle 80% of its filled states, over all its element's atoms, and its marks are the means around their 10% and 90% points. Its count includes its share of the bonds, so a formally empty shell has one too.", "Energies are from the Fermi level, and states are counted down to −17 eV. A shell may have gaps between its marks, so its centre is a mean and needn't be a level. Weight in a distant band can pull a mark far out, and the centre too.", "Densities of states are of both spins, and are converged to about 5%, except beside narrow peaks and in dips. Those at the Fermi level are averaged over about 0.1 eV, so beside a steep edge they take in its tail.", "The rest of the states lies in shells that aren't named, such as most elements' outer s, or in no orbital, as between the atoms. Most metals' empty p shells aren't projected on, so their neighbours' counts and shares take in part of that weight.", "These states are calculated without spin–orbit coupling, which would split Sb 5p and Se 4p.", "The remaining notes are on the crystal's structure and ground state.", "Without a U, r²SCAN+rVV10 can turn an insulating sulfide or selenide with moments into a metal, as r²SCAN did GaV₄S₈ in our tests, though most such metals had no gap in HSE06 either.", "r²SCAN+rVV10 can give a metal moments that are too large, or that the real one lacks, and can choose the wrong order."], "caution": "The crystal's structure or ground state is in some doubt; see the notes after the results.", "values": {"filled_shells": {"Cr 3d": {"electrons_per_atom": 4.7, "centre_eV": -1.89, "lower_mark_eV": -4.5, "upper_mark_eV": -0.7}, "Sb 5s": {"electrons_per_atom": 1.6, "centre_eV": -9.83, "lower_mark_eV": -14.4, "upper_mark_eV": -5.4}, "Sb 5p": {"electrons_per_atom": 2.6, "centre_eV": null, "lower_mark_eV": null, "upper_mark_eV": -2.1}, "Se 4p": {"electrons_per_atom": 4.4, "centre_eV": -2.47, "lower_mark_eV": -5.1, "upper_mark_eV": -0.6}}, "states_at_the_fermi_level_per_eV_per_atom": 0.19, "mean_states_per_eV_per_atom_in_ranges_from_the_fermi_level": {"−1.5 to 0 eV": 0.84, "−0.3 to 0 eV": 0.43, "0 to 0.3 eV": 0.11, "0 to 1.5 eV": 0.22}, "shares_at_the_fermi_level_percent": {"Se 4p": 82, "Cr 3d": 9, "Sb 5s": 4, "Sb 5p": 2, "the rest": 3}, "states_at_the_fermi_level_per_eV_per_atom_of_its_element": {"Cr 3d": 0.11, "Sb 5s": 0.041, "Sb 5p": 0.02, "Se 4p": 0.23}}, "structure": {"cell": {"a": 12.101, "b": 3.723, "c": 6.45, "beta": 99.22}, "sites": [["Cr", "2a", 0, 0, 0], ["Sb", "2d", 0, 0.5, 0.5], ["Se", "4i", 0.1285, 0, 0.3509], ["Se", "4i", 0.3808, 0, 0.1168]], "relaxed_in": "r²SCAN+rVV10", "starting_structure": "a calculated one from the Alexandria database"}, "ground_state": {"method": "r²SCAN+rVV10", "program": "our DFT code", "energy_above_hull_meV_per_atom": 18, "magnetic_order": "antiferromagnetic", "kind_of_order_is_decided_in_this_method": false}, "notes_on_the_results": {"notes": ["Part of Sb 5p lies far down, among the s bands, which pull its lower mark down to −13.1 eV, and can pull its centre too, which comes out at −5.43 eV, so neither is given as a value.", "Within 1.5 eV of the Fermi level the density of states, per eV and atom and averaged over about 0.1 eV, is highest (1.16) at −1.05 eV. Within 1.5 eV of the Fermi level it is lowest (0.065) at +0.30 eV.", "The remaining notes are on the crystal's structure and ground state.", "The magnetic order is undecided, since the lowest states are too close to rank with confidence."]}, "run_times": {"this_property": ["Our DFT code, r²SCAN+rVV10 single point with density of states (24 atoms, 10×10×10 k-mesh, 19×19×19 k-mesh for the density of states, spin-polarised): 15 min on 32 vCPUs (AMD EPYC)."]}}